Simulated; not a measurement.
{"material": "amorphous Ge₀.₇B₀.₃O₁.₁₃N₀.₄₈ on 4H-SiC", "family": "amorphous insulators on GaN and silicon carbide", "design": {"channel": "4H-SiC", "host": "Ge", "guest": "B", "share": 0.3, "nitrogen": 0.3}, "what": "one cell of amorphous Ge₀.₇B₀.₃O₁.₁₃N₀.₄₈", "formula": "B14Ge33N22O54", "method": "Quenched from the melt with the learned potential PET-MAD, which also gave the vibrations, and relaxed with its cell in r²SCAN (our DFT code). The gap with vibrations is from one snapshot, so its difference from the gap at rest is noisy. A gap is at Γ. It passes over one filled level for every 20 anions, and up to as many empty ones that are spread over fewer than ten atoms. The optical permittivity is from r²SCAN in VASP.", "check_against_measurements": {"summary": "Barriers for holes were compared with 18 photoemission values from three groups, mostly of simple oxides on GaN. A change of insulator within one group's values was 0.63 eV off, against 1.03 eV for predicting no change, but among the metal oxides alone it was hardly better than predicting no change. Barriers for electrons failed the same check (1.6 eV off, no better than no change), and oxynitrides, the interface's own dipole and the other properties are unchecked.", "properties": {"barrier for holes": {"bar": "missed, with an error in a change of 0.63 eV, where 0.5 was allowed and predicting no change gives 1.03", "least_change_taken_as_resolved": "0.65 eV"}}, "failed": {"barrier for electrons": "an error in a change of 1.63 eV, against a bar of 0.50 and 1.60 for predicting no change"}}, "known_limit": "Against 12 measured cases on GaN and SiC, ten of this method's conduction edges were within about 0.8 eV, as often high as low. MgO's was about 3 eV too low, and that of an oxide of Al and Ti 1.5 eV too high. So a change in the barrier for electrons between insulators was no better than predicting none.", "caveats": ["By our own rule, a cell is partly crystallised if its cations' strongest Bragg peak is over half a perfect crystal's. Glassy ones have 0.15 to 0.4 of it, and some lie between.", "The hybrid's gaps of these glasses can miss those of real films by about 2 eV either way. Silica's is 9.9 eV against a measured 8.9 (Afanas'ev and Stesmans, 2000), and MgO's barriers on GaN are 2.3 eV for holes and 0.1 for electrons, against a measured 1.2 and 2.8 (Supardan and colleagues, 2019)."], "quench_ps": 14.7, "partly_crystallised": false, "density_g_cm3": 3.719, "optical_permittivity_zz": 3.073, "gap_ev": {"r2scan": 3.076, "hse06": 4.159, "dielectric_dependent_pbe0": 5.632, "dielectric_dependent_pbe0_with_vibrations": 5.481}, "cations": {"B": {"anions_around": 3.0, "median_bond_angstrom": 1.375}, "Ge": {"anions_around": 4.0, "median_bond_angstrom": 1.786}}, "largest_force_left_ev_angstrom": 0.047, "structure_from_learned_potential": {"lattice_angstrom": [[11.859, 0.0, 0.0], [0.0, 11.859, 0.0], [0.0, 0.0, 11.859]], "sites_fractional": [["O", 0.3861, 0.8999, 0.9581], ["O", 0.7121, 0.172, 0.5455], ["Ge", 0.6762, 0.0865, 0.0245], ["N", 0.4747, 0.7087, 0.4375], ["Ge", 0.6135, 0.7382, 0.1985], ["O", 0.0782, 0.2597, 0.4647], ["O", 0.4685, 0.2216, 0.7726], ["Ge", 0.3759, 0.4598, 0.0396], ["B", 0.3576, 0.1869, 0.5119], ["O", 0.9672, 0.4201, 0.773], ["O", 0.466, 0.4621, 0.436], ["O", 0.1855, 0.8981, 0.9163], ["Ge", 0.4806, 0.5833, 0.356], ["B", 0.9314, 0.5269, 0.7446], ["O", 0.3577, 0.0906, 0.0928], ["B", 0.2922, 0.8528, 0.909], ["O", 0.1963, 0.8314, 0.6974], ["O", 0.3668, 0.5771, 0.2646], ["O", 0.2124, 0.5624, 0.7077], ["B", 0.293, 0.7761, 0.7316], ["N", 0.8118, 0.5581, 0.7456], ["O", 0.8956, 0.7081, 0.5947], ["O", 0.0173, 0.1088, 0.3016], ["Ge", 0.7176, 0.9625, 0.2809], ["O", 0.1238, 0.6688, 0.5599], ["O", 0.5696, 0.352, 0.5631], ["B", 0.2358, 0.3565, 0.8803], ["O", 0.8569, 0.2841, 0.6777], ["N", 0.5214, 0.904, 0.5267], ["N", 0.6929, 0.6992, 0.5491], ["O", 0.0783, 0.1073, 0.9772], ["B", 0.1148, 0.6093, 0.6605], ["Ge", 0.1531, 0.0344, 0.872], ["O", 0.2972, 0.158, 0.6071], ["O", 0.6379, 0.3618, 0.2867], ["O", 0.8478, 0.1535, 0.3999], ["B", 0.9106, 0.0806, 0.3371], ["Ge", 0.0149, 0.3688, 0.2081], ["O", 0.8929, 0.7357, 0.371], ["N", 0.296, 0.0966, 0.8579], ["Ge", 0.144, 0.5687, 0.1112], ["O", 0.0972, 0.053, 0.7341], ["Ge", 0.815, 0.9318, 0.823], ["O", 0.9504, 0.2337, 0.8439], ["N", 0.7345, 0.7995, 0.8126], ["O", 0.1451, 0.3106, 0.247], ["Ge", 0.4011, 0.0464, 0.9611], ["O", 0.1528, 0.3332, 0.9549], ["Ge", 0.252, 0.4305, 0.6574], ["O", 0.4626, 0.1435, 0.4996], ["Ge", 0.7778, 0.7021, 0.6907], ["O", 0.3772, 0.7476, 0.6588], ["Ge", 0.1472, 0.8154, 0.5571], ["Ge", 0.3664, 0.6765, 0.1535], ["O", 0.0436, 0.5144, 0.2059], ["O", 0.9109, 0.3587, 0.3131], ["N", 0.6614, 0.8258, 0.3168], ["N", 0.2279, 0.3197, 0.7614], ["N", 0.8381, 0.0206, 0.693], ["Ge", 0.1114, 0.8105, 0.1717], ["Ge", 0.0323, 0.2474, 0.9653], ["O", 0.3362, 0.4056, 0.9075], ["N", 0.6478, 0.5933, 0.9429], ["O", 0.7812, 0.0243, 0.9375], ["N", 0.9496, 0.302, 0.0828], ["Ge", 0.9563, 0.8664, 0.3937], ["Ge", 0.3157, 0.1962, 0.7468], ["O", 0.8818, 0.6844, 0.9578], ["N", 0.0231, 0.908, 0.5389], ["N", 0.6083, 0.5969, 0.2657], ["Ge", 0.7343, 0.7112, 0.9541], ["Ge", 0.1853, 0.2321, 0.365], ["O", 0.6656, 0.0012, 0.1447], ["B", 0.0718, 0.3693, 0.5005], ["Ge", 0.1261, 0.0092, 0.2645], ["Ge", 0.8233, 0.654, 0.4733], ["N", 0.09, 0.866, 0.3178], ["O", 0.1638, 0.4239, 0.541], ["O", 0.4767, 0.2071, 0.2501], ["N", 0.662, 0.0631, 0.3828], ["O", 0.3142, 0.2622, 0.4354], ["O", 0.395, 0.4171, 0.6226], ["O", 0.2444, 0.462, 0.1082], ["B", 0.4747, 0.4149, 0.5378], ["Ge", 0.3794, 0.0967, 0.2373], ["O", 0.2654, 0.853, 0.4749], ["Ge", 0.7788, 0.1581, 0.6764], ["Ge", 0.5707, 0.2914, 0.1752], ["O", 0.7834, 0.4657, 0.1419], ["N", 0.659, 0.1944, 0.7662], ["O", 0.9887, 0.7611, 0.1071], ["Ge", 0.5839, 0.3158, 0.7039], ["O", 0.9757, 0.4338, 0.4896], ["N", 0.2394, 0.1008, 0.3054], ["N", 0.8108, 0.5154, 0.3972], ["O", 0.7837, 0.3808, 0.9158], ["N", 0.5465, 0.0918, 0.9265], ["O", 0.4097, 0.602, 0.0325], ["O", 0.3105, 0.7599, 0.8441], ["N", 0.8691, 0.9677, 0.3137], ["Ge", 0.9862, 0.9676, 0.6805], ["B", 0.9217, 0.3154, 0.7681], ["B", 0.7411, 0.1311, 0.4427], ["Ge", 0.712, 0.4977, 0.852], ["N", 0.6903, 0.2315, 0.0877], ["O", 0.445, 0.9877, 0.3113], ["O", 0.959, 0.8866, 0.8059], ["O", 0.5943, 0.436, 0.7811], ["N", 0.2153, 0.703, 0.1446], ["O", 0.1525, 0.9492, 0.1306], ["O", 0.7018, 0.7766, 0.0861], ["B", 0.9012, 0.4339, 0.4012], ["B", 0.976, 0.6838, 0.0198], ["O", 0.4706, 0.7779, 0.1719], ["O", 0.0169, 0.5988, 0.7177], ["B", 0.5606, 0.1574, 0.8264], ["Ge", 0.7161, 0.4879, 0.2737], ["Ge", 0.7989, 0.3434, 0.0575], ["Ge", 0.3965, 0.8062, 0.5238], ["Ge", 0.5225, 0.0264, 0.4338], ["Ge", 0.606, 0.7878, 0.4591], ["O", 0.4864, 0.376, 0.0865], ["O", 0.0574, 0.6034, 0.9954]]}, "structure_after_r2scan": {"lattice_angstrom": [[11.884, 0.087, 0.015], [0.087, 12.121, 0.066], [0.015, 0.066, 11.533]], "sites_fractional": [["O", 0.3848, 0.9073, 0.9669], ["O", 0.7101, 0.1749, 0.5419], ["Ge", 0.6736, 0.0891, 0.024], ["N", 0.4744, 0.709, 0.4369], ["Ge", 0.6148, 0.7372, 0.1962], ["O", 0.0794, 0.2644, 0.47], ["O", 0.4657, 0.224, 0.7713], ["Ge", 0.3747, 0.4586, 0.0389], ["B", 0.36, 0.1868, 0.5079], ["O", 0.9639, 0.4189, 0.7672], ["O", 0.461, 0.4665, 0.4368], ["O", 0.1861, 0.9017, 0.9178], ["Ge", 0.482, 0.585, 0.3561], ["B", 0.9293, 0.5258, 0.7434], ["O", 0.3519, 0.1037, 0.0938], ["B", 0.2939, 0.8591, 0.9155], ["O", 0.194, 0.8259, 0.7043], ["O", 0.3717, 0.5755, 0.2594], ["O", 0.2107, 0.5586, 0.7124], ["B", 0.2929, 0.7744, 0.7389], ["N", 0.8107, 0.5593, 0.7451], ["O", 0.8972, 0.7072, 0.5916], ["O", 0.019, 0.0994, 0.3071], ["Ge", 0.7176, 0.9581, 0.2811], ["O", 0.1249, 0.6684, 0.5622], ["O", 0.5699, 0.3553, 0.5629], ["B", 0.2341, 0.3518, 0.8825], ["O", 0.8509, 0.2859, 0.6747], ["N", 0.5163, 0.899, 0.5294], ["N", 0.6949, 0.6998, 0.5474], ["O", 0.0751, 0.1055, 0.9784], ["B", 0.1137, 0.6076, 0.6644], ["Ge", 0.1523, 0.0352, 0.8714], ["O", 0.296, 0.1569, 0.6029], ["O", 0.6362, 0.3646, 0.2898], ["O", 0.843, 0.1491, 0.3908], ["B", 0.9099, 0.0738, 0.3357], ["Ge", 0.0149, 0.3695, 0.2066], ["O", 0.8952, 0.7342, 0.3636], ["N", 0.2938, 0.0962, 0.8552], ["Ge", 0.145, 0.571, 0.1131], ["O", 0.0964, 0.0511, 0.7296], ["Ge", 0.8121, 0.9326, 0.8216], ["O", 0.952, 0.2352, 0.8399], ["N", 0.7366, 0.8012, 0.8101], ["O", 0.1437, 0.3053, 0.2431], ["Ge", 0.3984, 0.0506, 0.9633], ["O", 0.1544, 0.3257, 0.9616], ["Ge", 0.2515, 0.431, 0.6583], ["O", 0.4645, 0.1414, 0.4988], ["Ge", 0.779, 0.7022, 0.6899], ["O", 0.3745, 0.7421, 0.6626], ["Ge", 0.1455, 0.8117, 0.5605], ["Ge", 0.3692, 0.6737, 0.1452], ["O", 0.0439, 0.5121, 0.2066], ["O", 0.9127, 0.3603, 0.3161], ["N", 0.6594, 0.825, 0.3152], ["N", 0.2239, 0.3182, 0.7603], ["N", 0.8364, 0.0237, 0.6896], ["Ge", 0.1196, 0.8141, 0.1664], ["Ge", 0.0329, 0.2445, 0.9652], ["O", 0.3337, 0.4008, 0.9067], ["N", 0.6499, 0.5979, 0.9457], ["O", 0.7786, 0.0266, 0.9353], ["N", 0.9485, 0.3013, 0.0825], ["Ge", 0.9569, 0.8616, 0.391], ["Ge", 0.3134, 0.1978, 0.7446], ["O", 0.8843, 0.6866, 0.9563], ["N", 0.0217, 0.9031, 0.5392], ["N", 0.6122, 0.599, 0.2678], ["Ge", 0.7369, 0.7121, 0.9522], ["Ge", 0.185, 0.232, 0.3672], ["O", 0.6619, 0.0019, 0.1446], ["B", 0.0751, 0.3735, 0.5015], ["Ge", 0.1326, 0.005, 0.2722], ["Ge", 0.8247, 0.6538, 0.4683], ["N", 0.0918, 0.8628, 0.3167], ["O", 0.1699, 0.4264, 0.5341], ["O", 0.4816, 0.2042, 0.2534], ["N", 0.6623, 0.0531, 0.3887], ["O", 0.3182, 0.2632, 0.4298], ["O", 0.3951, 0.4149, 0.6274], ["O", 0.2435, 0.4641, 0.1089], ["B", 0.4739, 0.4164, 0.5393], ["Ge", 0.3795, 0.1013, 0.2413], ["O", 0.2629, 0.8505, 0.4756], ["Ge", 0.7767, 0.1607, 0.6762], ["Ge", 0.5709, 0.2919, 0.1778], ["O", 0.7828, 0.4612, 0.1395], ["N", 0.6567, 0.1972, 0.7687], ["O", 0.9969, 0.7734, 0.0958], ["Ge", 0.5818, 0.3197, 0.7086], ["O", 0.9787, 0.4376, 0.493], ["N", 0.2399, 0.1, 0.3151], ["N", 0.8132, 0.5169, 0.396], ["O", 0.7826, 0.3808, 0.9119], ["N", 0.5432, 0.0933, 0.9277], ["O", 0.4086, 0.5968, 0.0225], ["O", 0.316, 0.7654, 0.8546], ["N", 0.8687, 0.9639, 0.3137], ["Ge", 0.9843, 0.969, 0.6792], ["B", 0.9187, 0.3168, 0.7639], ["B", 0.7385, 0.1275, 0.4402], ["Ge", 0.71, 0.5003, 0.8539], ["N", 0.6894, 0.2312, 0.0876], ["O", 0.4456, 0.9888, 0.3097], ["O", 0.9572, 0.8908, 0.809], ["O", 0.5914, 0.4372, 0.7865], ["N", 0.218, 0.7017, 0.1435], ["O", 0.1686, 0.9498, 0.1348], ["O", 0.7044, 0.78, 0.0845], ["B", 0.9034, 0.4363, 0.4034], ["B", 0.9809, 0.6905, 0.0152], ["O", 0.4719, 0.7724, 0.1637], ["O", 0.0151, 0.5967, 0.7216], ["B", 0.5576, 0.1594, 0.8262], ["Ge", 0.7158, 0.4867, 0.2736], ["Ge", 0.7977, 0.3399, 0.0569], ["Ge", 0.3938, 0.8027, 0.5252], ["Ge", 0.5215, 0.0221, 0.4374], ["Ge", 0.6038, 0.7869, 0.4596], ["O", 0.4861, 0.376, 0.0871], ["O", 0.0605, 0.6081, 0.9939]]}, "run_times": ["r²SCAN and HSE06 on the channel's crystal in our DFT code (8 atoms): 8 s on 16 vCPUs (Intel Xeon).", "melt, quench and vibrations of the glass with PET-MAD, 6 runs (123 atoms): 2,557 to 3,940 s each on 4 vCPUs (AMD EPYC).", "r²SCAN relaxation of the glass in our DFT code, 6 runs (123 atoms): 211 to 598 s each on 16 vCPUs (Intel Xeon).", "levels of the glass in our DFT code, once with HSE06 and twice with dielectric-dependent PBE0, 6 runs (123 atoms): 546 to 910 s each on 16 vCPUs (Intel Xeon).", "melt and quench of the insulator on the channel with PET-MAD, 10 runs (301 atoms): 1,029 to 2,739 s each on 16 vCPUs (AMD EPYC, Intel Xeon).", "r²SCAN relaxation of the stack in our DFT code, 10 runs (397 atoms): 210 to 754 s each on 16 vCPUs (Intel Xeon)."]}